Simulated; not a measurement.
{"formula": "Ta2Ru5Rh", "space_group": "Pbam", "property": "relaxed structure and formation energy", "method": {"name": "r²SCAN", "program": "dft", "known_error": "On alloys and other crystals with few anions or none in our tests, it missed measured formation enthalpies by 0.05 eV per atom and volumes by 1.5% on average. Its competing phases and elements may have used any of our builds. Put on one zero, their energies agreed within 0.13 meV per atom in nine of ten, but about one magnetic run in fifty ended in another state."}, "notes": ["A learned potential took the relaxation's first steps, and DFT finished it. No distortion of lower symmetry was looked for, except any that an order of spins or orbitals brings, so the crystal may be unstable against one.", "The values with spin–orbit coupling rest on a further run, with no atom moved. All the others leave it out.", "The hull is built from a list of measured and predicted phases of these elements, in the same method. Most of those were relaxed by a learned potential and then loosely by DFT, which in a few left the potential's cell as it was.", "In our tests the cohesive energies of 22 transition metals missed by 0.4 eV per atom on average, and a compound carries its elements' errors in proportion.", "The states at the Fermi level are averaged over about 0.1 eV.", "A label such as Ru1 counts that element's sites, in the structure's order.", "The formation energy is relative to bcc Ta, hcp Ru and fcc Rh.", "Our list of phases has no other structure of this formula, so none was compared."], "values": {"formation_energy_eV_per_atom": -0.277, "energy_above_hull_meV_per_atom": 54, "cohesive_energy_eV_per_atom": 6.88, "band_gap_eV": 0.0, "states_at_fermi_level_per_eV_per_atom": 0.99, "unenhanced_sommerfeld_coefficient_mJ_per_K2_per_mol_of_atoms": 2.34, "density_g_per_cm3": 13.9, "volume_Å3_per_atom": 14.49, "magnetic_order": "none", "formation_energy_with_spin_orbit_eV_per_atom": -0.28, "band_gap_with_spin_orbit_eV": 0.0, "states_at_fermi_level_with_spin_orbit_per_eV_per_atom": 0.99, "dimensions_of_bonding": 3, "is_polar": false, "nearest_neighbours_Å": {"Ta–Ru": 2.72, "Ru–Rh": 2.73, "Ru–Ru": 2.73}, "neighbours": {"Ta": "10 Ru at 2.72 to 2.75 Å and 2 Rh at 2.74 Å [cuboctahedron]", "Ru1": "6 Ru (4 at 2.73 and 2 at 2.74 Å), 2 Rh at 2.74 Å and 4 Ta at 2.75 Å [cuboctahedron]", "Ru2": "4 Ta (1 at 2.72, 1 at 2.73 and 2 at 2.75 Å), 6 Ru (4 at 2.73 and 2 at 2.74 Å) and 2 Rh at 2.75 Å [cuboctahedron]", "Ru3": "4 Ta (2 at 2.73 and 2 at 2.74 Å), 7 Ru (2 at 2.73 and 5 at 2.74 Å) and 1 Rh at 2.73 Å [cuboctahedron]", "Rh": "8 Ru (2 at 2.73, 2 at 2.74 and 4 at 2.75 Å) and 4 Ta at 2.74 Å [cuboctahedron]"}, "shortest_distances_of_other_pairs_Å": {"Ta–Ta": 3.86, "Rh–Rh": 3.87}, "lowest_mixture_of_other_formulas": [{"formula": "Ta3Ru5", "space_group": "Pbam", "share_of_atoms": 0.556, "formation_energy_eV_per_atom": -0.401, "structure_is_by_analogy": true}, {"formula": "Ru", "share_of_atoms": 0.278}, {"formula": "TaRh3", "space_group": "Pm-3m", "share_of_atoms": 0.167, "formation_energy_eV_per_atom": -0.649, "structure_is_from": "the Materials Project"}], "energy_above_that_mixture_meV_per_atom": 54}, "structure": {"cell": {"a": 5.473, "b": 10.948, "c": 3.869}, "sites": [["Ta", "4g", 0.2487, 0.374, 0], ["Ru", "2b", 0, 0, 0.5], ["Ru", "4g", 0.2468, 0.1254, 0], ["Ru", "4h", 0.004, 0.7493, 0.5], ["Rh", "2d", 0, 0.5, 0.5]], "relaxed_in": "r²SCAN", "before_relaxation": {"source": "a calculated one from the Alexandria database", "space_group": "Pbam", "cell": {"a": 5.533, "b": 11.067, "c": 3.887}, "sites": [["Ta", "4g", 0.2485, 0.3746, 0], ["Ru", "2b", 0, 0, 0.5], ["Ru", "4g", 0.2462, 0.1261, 0], ["Ru", "4h", 0.0058, 0.7491, 0.5], ["Rh", "2d", 0, 0.5, 0.5]]}}, "notes_on_the_results": {"notes": ["No lower state came from starting with parallel or opposed spins."]}, "run_times": {"relaxation_and_ground_state": ["The learned potential PET-MAD, first guess at the structure, which DFT may not use (16 atoms): 15 s on 4 vCPUs (Intel Xeon).", "r²SCAN single point, 2 runs (16 atoms): 26 s (140 k-points, light settings) and 41 s (40 k-points, spin-polarised) on 4 vCPUs (Intel Xeon).", "r²SCAN single point, 20 runs (16 atoms): from 10 s to 37 s (both of those: 140 k-points, spin-polarised, light settings) on 16 vCPUs, summing to 6.4 min.", "r²SCAN relaxation (16 atoms, 180 k-points, 6 steps): 26 s on 16 vCPUs (AMD EPYC).", "r²SCAN single point with band energies (16 atoms, 180 k-points, bands at 195 k-points): 34 s on 16 vCPUs (Intel Xeon).", "r²SCAN single point with density of states (16 atoms, 108 k-points, 864-point k-mesh for the density of states): 20 s on 16 vCPUs (Intel Xeon).", "r²SCAN+SOC single point with density of states (16 atoms, 108 k-points, 864-point k-mesh for the density of states): 88 s on 16 vCPUs (Intel Xeon).", "Together these used 2.5 vCPU-hours."]}}